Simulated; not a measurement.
{"formula": "CsK2ScCl6", "space_group": "R3", "property": "electric field gradients and quadrupole couplings", "method": {"name": "r²SCAN+rVV10", "program": "dft", "known_error": "In our tests on 74 crystals, 83 quadrupole couplings of various elements lay typically 10% from the measured ones, and within 25% four times in five, though small ones can be far off."}, "notes": ["The gradients are for atoms at rest. Vzz is the tensor's principal value of largest size. A coupling is the size of eQVzz/h, for the isotope's tabulated quadrupole moment Q (Stone, IAEA, INDC(NDS)-0833, 2021). A site's number counts its element's sites in the structure's order.", "The remaining notes are on the crystal's structure and ground state.", "The gap of a halide in r²SCAN+rVV10 is typically 25 to 35% too narrow, by our tests."], "structure": {"cell": {"a": 7.633, "c": 19.649}, "sites": [["Cs", "3a", 0, 0, 0], ["K", "3a", 0, 0, 0.2017], ["K", "3a", 0, 0, 0.7224], ["Sc", "3a", 0, 0, 0.5174], ["Cl", "9b", 0.0676, 0.3844, 0.1143], ["Cl", "9b", 0.0859, 0.6878, 0.2627]], "relaxed_in": "r²SCAN+rVV10", "starting_structure": "a calculated one from the Alexandria database"}, "values": {"sites": {"Cs": {"Vzz_1e21_V_per_m2": 4.7, "asymmetry": 0.0, "isotope": "133Cs", "quadrupole_coupling_size_MHz": 0.39, "highest_NQR_line_MHz": 0.084}, "K1": {"Vzz_1e21_V_per_m2": 1.8, "asymmetry": 0.0, "isotope": "39K", "quadrupole_coupling_size_MHz": 2.63, "highest_NQR_line_MHz": 1.31}, "K2": {"Vzz_1e21_V_per_m2": -0.1, "asymmetry": 0.0, "isotope": "39K", "quadrupole_coupling_size_MHz": 0.146, "highest_NQR_line_MHz": 0.073}, "Sc": {"Vzz_1e21_V_per_m2": -0.155, "asymmetry": 0.0, "isotope": "45Sc", "quadrupole_coupling_size_MHz": 0.825, "highest_NQR_line_MHz": 0.177}, "Cl1": {"Vzz_1e21_V_per_m2": 5.5, "asymmetry": 0.27, "Vzz_axis": "towards a neighbouring Sc", "isotope": "35Cl", "quadrupole_coupling_size_MHz": 10.9, "highest_NQR_line_MHz": 5.5}, "Cl2": {"Vzz_1e21_V_per_m2": 5.29, "asymmetry": 0.24, "Vzz_axis": "towards a neighbouring Sc", "isotope": "35Cl", "quadrupole_coupling_size_MHz": 10.4, "highest_NQR_line_MHz": 5.27}}}, "ground_state": {"method": "r²SCAN+rVV10", "program": "dft", "energy_above_hull_meV_per_atom": 69, "magnetic_order": "none"}, "notes_on_the_results": {"notes": ["By Löwdin's projections, Cl1's p orbital along the axis of Vzz holds 1.79 electrons, and the two across it 1.90 each on average; Cl2's p orbital along the axis of Vzz holds 1.79 electrons, and the two across it 1.90 each on average. These counts move charge from anions to cations, so they compare only between sites with like neighbours, and to about 0.03 electron. In our tests an imbalance of under 0.2 electron followed the gradient poorly."]}, "run_times": {"this_property": ["r²SCAN+rVV10 single point with electric field gradients (10 atoms, 5×5×5 k-mesh): 25 s on 4 vCPUs (AMD EPYC).", "r²SCAN+rVV10 single point (10 atoms, 5×5×5 k-mesh): 58 s on 4 vCPUs (Intel Xeon).", "Together these used 5.5 vCPU-minutes."]}}